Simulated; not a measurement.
{"formula": "CsAuP", "space_group": "Cmce", "property": "electric field gradients and quadrupole couplings", "method": {"name": "r²SCAN+rVV10", "program": "dft", "known_error": "These runs use's own PAW data, which differ from the ground state's."}, "notes": ["The gradients are for atoms at rest. Vzz is the tensor's principal value of largest size. A coupling is the size of eQVzz/h, for the isotope's tabulated quadrupole moment Q (Stone, IAEA, INDC(NDS)-0833, 2021).", "Spin–orbit coupling is left out, which can move the gradients at and beside Au. In our tests it moved some heavy elements' by next to nothing, and Bi's in Bi₂Se₃ by over half."], "caution": "Some of these results are doubtful; see the notes after them.", "values": {"sites": {"Cs": {"Vzz_1e21_V_per_m2": -5.1, "asymmetry": 0.92, "isotope": "133Cs", "quadrupole_coupling_size_MHz": 0.423, "highest_NQR_line_MHz": 0.083}, "Au": {"Vzz_1e21_V_per_m2": -71.1, "asymmetry": 0.26, "Vzz_axis": "towards a neighbouring P", "isotope": "197Au", "quadrupole_coupling_size_MHz": 940, "highest_NQR_line_MHz": 475}, "P": {"Vzz_1e21_V_per_m2": 7.28, "asymmetry": 0.56}}}, "structure": {"cell": {"a": 6.782, "b": 12.759, "c": 8.342}, "sites": [["Cs", "8f", 0, 0.15, 0.1212], ["Au", "8e", 0.25, 0.4169, 0.25], ["P", "8f", 0, 0.0823, 0.5493]], "relaxed_in": "r²SCAN+rVV10", "starting_structure": "a calculated one from the Alexandria database"}, "ground_state": {"method": "r²SCAN+rVV10", "program": "dft", "energy_above_hull_meV_per_atom": 0, "magnetic_order": "none"}, "notes_on_the_results": {"notes": ["By Löwdin's projections in the DFT code, Au's d orbitals hold 9.64 electrons, and dxy + dx²−y² − (dxz + dyz)/2 − dz² is +0.20, with z along the axis of Vzz. These counts move charge from anions to cations, so they compare only between sites with like neighbours, and to about 0.03 electron. A positive imbalance makes Vzz more positive, but uneven p orbitals, which aren't counted, often outweigh it.", "The gradient at Au is less sure than the known error says. Those of linear gold(I) were 11 to 38% too small, and those of square-planar gold(III) up to 1.9 mm/s off, most of all where the measured one is near zero.", "Where the asymmetry is near 1, Vzz's sign and axis say little.", "The remaining notes are on the crystal's structure and ground state.", "At its size, the gap in r²SCAN+rVV10 is typically 20 to 40% too narrow, by our tests, and can be under half the real one."]}, "run_times": {"this_property": ["r²SCAN+rVV10 single point with electric field gradients (12 atoms, 135 k-points): 27 s on 4 vCPUs (Intel Xeon).", "r²SCAN+rVV10 single point (12 atoms, 135 k-points): 34 s on 4 vCPUs (Intel Xeon).", "Together these used 4.1 vCPU-minutes."]}}